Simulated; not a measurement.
{"formula": "La2MgTiO6", "space_group": "P2_1/c", "property": "large polarons", "method": {"name": "r²SCAN, by Fröhlich's model and Feynman's solution of it, from the band masses, the Born charges and the vibrations at Γ", "program": "dft", "known_error": "In our tests on six simple semiconductors and halides, the electrons' coupling lay within 20% of the value that follows from measurements in five (listed by Devreese, arXiv:cond-mat/0004497) and was half of it in CuCl (whose measured phonon we took from memory), and holes, edges of d or f bands and compounds of Pb, Bi or Po weren't tested."}, "notes": ["Masses are in electron masses, at the polar phonons' energy from each band edge, and α is the Fröhlich coupling. The model leaves out short-range forces, which can trap a carrier whatever its α.", "Here k is in the reciprocal vectors of the cell that is given.", "The remaining notes are on the crystal's structure and ground state.", "In a wide-gap oxide of Ti, V, Nb, Ta, Mo or W, the gap in r²SCAN is typically 0 to 15% below the measured edge of absorption, by our tests."], "structure": {"cell": {"a": 5.558, "b": 5.588, "c": 9.624, "beta": 125.19}, "sites": [["La", "4e", 0.2562, 0.0323, 0.7495], ["Mg", "2a", 0, 0, 0], ["Ti", "2d", 0.5, 0, 0.5], ["O", "4e", 0.1795, 0.0172, 0.257], ["O", "4e", 0.2632, 0.7084, 0.0403], ["O", "4e", 0.3342, 0.221, 0.042]], "relaxed_in": "r²SCAN", "starting_structure": "a measured one from the Crystallography Open Database"}, "values": {"electron_frohlich_coupling": 4.01, "electron_polaron_binding_meV": 300, "electron_polaron_mass_m_e": 8.4, "hole_frohlich_coupling": 3.74, "hole_polaron_binding_meV": 280, "hole_polaron_mass_m_e": null, "mean_longitudinal_polar_phonon_meV": 71}, "ground_state": {"method": "r²SCAN", "program": "dft", "energy_above_hull_meV_per_atom": 0, "magnetic_order": "none"}, "notes_on_the_results": {"notes": ["ε∞ is 4.81 and ε₀ is 32.0, and 1/ε∞ − 1/ε₀, as a mean over directions, is 0.177. The longitudinal polar modes that screen most lie between 37 and 84 meV.", "Electrons, at Γ: the conductivity mass is 3.1, and α uses ⟨√m⟩² = 2.6. Summed over the polar modes, α is 4.01, and with a mean phonon of 71 meV the length √(ħ/2mω) is 4.6 Å. The polaron is bound by 300 meV, and its mass is 8.4. So heavy a carrier, with so short a length, may really be a small polaron, which this model doesn't describe. Another valley at the zone-boundary point k = (0.5, 0.5, −0.5), 0.10 eV further from the gap, is left out.", "Holes, at Γ: the conductivity mass is 2.3, and α uses ⟨√m⟩² = 2.3. Summed over the polar modes, α is 3.74, and with a mean phonon of 71 meV the length √(ħ/2mω) is 4.9 Å. The polaron is bound by 280 meV, and its mass is 7.0. With the band's anisotropy, the coupling adds to the polaron's mass, to first order, as α = 4.91 would in a round band. By direction and band, the masses run from about 0.55 to 8.1 or more, so one mass stands for them only roughly. So heavy a carrier, with so short a length, may really be a small polaron, which this model doesn't describe. The band is no ellipsoid, and by a rough estimate its warping could change the polaron's mass by over a fifth. So the polaron's mass counts as no value. Another valley at the zone-boundary point k = (0.5, 0, 0), 0.06 eV further from the gap, is left out.", "Each band within 0.12 eV of an edge is calculated out to 0.4 Å⁻¹ from it, and interpolated smoothly between the calculated directions. The conductivity mass is from the carriers' mean squared speed in those bands, by Boltzmann's weights. Their kT is set to two fifths of the phonons' energy, so that a parabolic band's current would be carried at that energy.", "For the coupling and the range of masses, a band is taken as a parabola in each direction, which understates α and the polaron's mass where it flattens further out. Where it doesn't reach the phonons' energy, the parabola is fitted where it comes nearest to that, and is rough. In the coupling, a split-off band counts by its Boltzmann factor at 300 K, or is left out if it's over 0.04 eV away and flat in some direction. A polaron's mass is the conductivity mass times the factor that Feynman's whole solution gives for the ellipsoid that best fits its band."]}, "run_times": {"this_property": ["r²SCAN DFPT Γ-point phonons, permittivity and Born charges with their ground state (20 atoms, 36 k-points, 144-point k-mesh for the field's response in a reduced basis): 13 min on 16 vCPUs (Intel Xeon).", "r²SCAN single point with band energies (20 atoms, 36 k-points, bands at 105 k-points): 14 s on 16 vCPUs (AMD EPYC).", "r²SCAN single point with band energies, 7 runs (20 atoms, 36 k-points): from 9 s (bands at 5 k-points) to 41 s (bands at 17 k-points) on 4 vCPUs, summing to 1.9 min.", "Together these used 3.6 vCPU-hours."]}}